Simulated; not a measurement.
{"material": "amorphous SiO₂/largely crystalline HfO₂ with an oxide layer of 75% Lu and 25% Be", "family": "dipole layers between amorphous silica and largely crystalline hafnia", "design": {"dopant": "Lu", "codopant": "Be", "share": 25}, "added_cations_1e14_per_cm2": {"Be": 1.81, "Lu": 5.44}, "method": "Learned potentials made this structure. NEP89 quenched the two films, and PET-MAD relaxed them, and then, with every mass set to 25 u, melted the middle of the stack at 5000 K, held it at 3200 K for 4.5 ps, cooled it to 1400 K in 9 ps and then to 100 K, and relaxed it. r²SCAN at 500 eV (PAW, Γ point, dipole correction) then relaxed it for up to 12 steps, towards 0.12 eV/Å. Atoms tagged 0 stayed where the potentials put them, and those tagged 2 moved as one body. The undoped stacks' and crystalline oxides' values were calculated beforehand in the DFT code, with the same PAW files. A threshold shift is the vacuum step of a blank, which is the same stack with a layer of HfO₂, less this stack's.", "check_against_measurements": "This method missed its check: for six elements, differences between mean shifts were 0.32 V off, where 0.25 was allowed and predicting no change gives 0.44. That supports a large change's direction, and not its size. The other quantities are unchecked. No measured shift was compared for Be. No measured shift was compared for Lu.", "limits": "There is no silicon channel, gate metal or fixed charge, and the layer was put at the interface by hand. The potentials have no explicit long-range electrostatics. PET-MAD's energies favour large dipoles more than r²SCAN's do, so it probably exaggerates differences between layers. The slab's free faces can set its gap. The melt's height is fixed by an assumed volume for each oxide, which the added thickness mostly repeats.", "note": "This is one small glass. Its step scatters from glass to glass by 0.6 to 1.2 V, depending on the layer, so only the mean of many is a prediction. A state's shares are as the DFT code divides it among the atoms, and another division would give other shares.", "zero_of_the_shifts": "The blank only adds HfO₂ to HfO₂, which should shift nothing, yet its vacuum step lies 0.26 ± 0.05 V from that of the stack with no layer, for an unknown cause. So the zero of these shifts is unsure by about that much, and those from the blank were mostly more negative than the measured ones. This layer's mean shift is negative from the blank and positive from the stack with no layer, so the calculation doesn't show which way it moves a threshold.", "threshold_shift_of_all_cells_V": {"mean": -0.246, "standard_error": 0.077, "cells": 128, "mean_from_the_stack_with_no_layer": 0.019}, "r2SCAN": {"vacuum_step_hafnia_less_silica_eV": -0.462, "slab_gap_eV": 4.117, "highest_filled_state_shares": {"O": 0.95, "Si": 0.0, "Hf": 0.05, "Lu": 0.0, "Be": 0.0}, "lowest_empty_state_shares": {"O": 0.45, "Si": 0.02, "Hf": 0.42, "Lu": 0.11, "Be": 0.01}, "threshold_shift_V": -1.378, "largest_force_left_eV_per_angstrom": 1.444, "dopants": {"Be": {"effective_coordination_number": 3.46, "oxygen_bond_angstrom": 1.607, "share_of_its_oxygens_on_Si": 0.38, "share_of_its_oxygens_on_Hf": 0.88}, "Lu": {"effective_coordination_number": 4.84, "oxygen_bond_angstrom": 2.172, "share_of_its_oxygens_on_Si": 0.41, "share_of_its_oxygens_on_Hf": 0.69}}, "Si_O_Si_bridges": 41, "oxygens_on_one_Si": 14, "O_O_bonds": 0}, "structure_from_the_learned_potentials": {"cell_angstrom": [10.5, 10.5, 29.0], "elements": "O Si O Si O O Si Si O Si O Si O O O O Si O O O O Si Si O O O Si O O O O O Si O O O O Si O O O O Si O O Si Si Si O O O Si O O Si O O O O O O Si Si O O O O O Si Si Si Si O Hf O O Hf O O O Hf Hf O O O Hf O Hf O Hf O O Hf O O O O Hf O O O O O Hf Hf O O Hf Hf O O Hf Hf O Hf O O Hf O O O O O O O O Hf O Hf O Hf O O O O O O Hf O O O Hf Hf Hf Lu O Lu O O Be O O O Lu Lu O O O Lu O Be Lu O", "tags": "0011100001111100010101111001100101010111011010111111001101100000000000111122222221121211112122221211111121212222222221211112222111221212111121111111111111111111111", "positions_angstrom": [[10.264, 2.8, 5.545], [2.263, 7.018, 7.089], [2.4, 9.868, 14.246], [5.366, 3.969, 14.192], [3.439, 6.638, 11.024], [3.798, 2.827, 8.334], [10.419, 5.594, 7.585], [8.931, 3.667, 6.054], [3.517, 6.931, 6.086], [3.391, 8.663, 14.392], [4.217, 1.028, 10.162], [4.043, 2.622, 9.918], [7.798, 4.096, 11.542], [3.987, 8.958, 9.891], [2.628, 7.058, 8.67], [5.298, 7.05, 7.91], [6.586, 6.3, 8.502], [4.787, 0.571, 13.262], [7.691, 7.498, 8.567], [9.055, 6.731, 10.812], [1.378, 5.684, 6.906], [0.08, 1.109, 12.512], [5.471, 9.743, 12.752], [8.999, 2.446, 9.943], [0.43, 0.313, 11.144], [4.754, 1.205, 6.393], [3.985, 2.627, 6.73], [6.63, 9.286, 13.819], [10.371, 0.238, 13.825], [5.816, 10.239, 8.364], [1.142, 0.468, 6.175], [7.167, 6.732, 12.728], [9.658, 3.0, 8.615], [10.497, 0.311, 17.38], [2.437, 2.69, 6.182], [2.017, 4.905, 12.819], [10.167, 6.987, 8.361], [8.759, 6.78, 12.413], [5.456, 3.291, 10.352], [5.977, 9.843, 11.195], [7.506, 3.908, 5.268], [1.516, 8.46, 10.65], [5.049, 10.153, 9.868], [3.308, 9.922, 7.485], [1.182, 4.641, 15.808], [5.055, 7.336, 6.323], [0.512, 9.595, 10.064], [9.081, 7.561, 9.424], [6.331, 5.697, 10.026], [4.377, 8.875, 15.702], [9.493, 9.064, 9.841], [6.274, 4.468, 11.105], [1.452, 8.335, 6.581], [1.031, 9.946, 8.582], [2.904, 7.781, 10.075], [2.798, 3.251, 10.807], [5.306, 8.948, 6.099], [0.11, 3.918, 11.319], [6.33, 2.736, 14.382], [5.923, 6.235, 5.457], [10.247, 4.506, 8.767], [1.723, 9.815, 7.16], [6.281, 4.722, 6.029], [6.855, 5.044, 7.518], [4.933, 3.802, 6.101], [8.547, 2.899, 7.436], [9.44, 5.187, 6.364], [0.447, 2.175, 8.03], [0.943, 2.064, 6.46], [4.836, 10.209, 7.058], [1.613, 3.665, 11.874], [9.135, 3.218, 11.362], [7.709, 0.11, 19.999], [0.788, 8.919, 17.473], [0.719, 6.354, 23.669], [0.714, 8.795, 23.731], [9.468, 2.407, 23.308], [2.464, 6.403, 21.71], [4.214, 6.352, 23.668], [2.465, 1.155, 21.726], [2.464, 7.649, 23.3], [9.282, 9.424, 14.754], [2.699, 7.187, 14.39], [9.465, 9.128, 21.917], [2.402, 10.296, 17.823], [5.967, 2.407, 23.308], [4.187, 10.253, 19.936], [5.923, 0.884, 19.532], [2.217, 7.601, 18.014], [2.596, 6.171, 19.438], [5.962, 6.407, 21.71], [7.725, 3.945, 16.477], [0.718, 4.99, 22.192], [2.465, 3.873, 21.911], [7.716, 8.795, 23.732], [0.716, 3.552, 23.727], [7.588, 7.847, 19.927], [9.465, 7.651, 23.301], [8.746, 6.052, 17.81], [6.114, 5.252, 18.129], [7.773, 5.229, 20.133], [4.243, 7.529, 19.609], [0.855, 0.104, 20.114], [9.266, 6.842, 19.617], [4.216, 10.242, 22.208], [9.579, 2.385, 19.001], [9.468, 6.403, 21.714], [2.599, 3.486, 16.414], [7.717, 10.243, 22.211], [5.967, 3.878, 21.913], [7.717, 1.11, 23.685], [2.466, 2.405, 23.309], [0.716, 10.242, 22.209], [9.469, 3.873, 21.909], [7.719, 4.989, 22.19], [0.719, 1.108, 23.685], [4.214, 8.794, 23.729], [9.586, 0.543, 19.31], [4.217, 1.108, 23.684], [6.628, 2.541, 18.615], [4.313, 5.099, 20.136], [4.272, 2.243, 19.766], [1.924, 2.304, 18.137], [5.967, 9.132, 21.921], [7.719, 3.552, 23.723], [5.966, 1.159, 21.726], [5.965, 7.65, 23.3], [7.892, 10.496, 15.86], [6.373, 9.148, 16.103], [1.973, 1.694, 15.758], [4.215, 4.989, 22.192], [2.465, 9.128, 21.918], [6.098, 7.705, 17.486], [9.466, 1.154, 21.728], [5.686, 5.348, 15.025], [7.714, 6.355, 23.663], [3.083, 4.794, 17.986], [2.578, 1.076, 19.56], [0.669, 5.731, 19.911], [1.394, 2.172, 12.699], [4.215, 3.55, 23.725], [7.112, 5.897, 16.459], [6.072, 6.686, 19.633], [4.795, 3.777, 18.602], [6.675, 2.075, 16.302], [9.678, 5.798, 13.264], [0.814, 6.093, 14.486], [0.073, 8.247, 15.712], [4.645, 2.864, 16.83], [1.434, 1.108, 17.114], [5.751, 10.497, 17.621], [9.995, 8.585, 18.868], [7.653, 7.667, 15.354], [4.047, 8.913, 18.072], [3.006, 1.355, 13.975], [9.254, 2.035, 12.449], [3.776, 3.554, 14.43], [9.005, 8.301, 13.133], [8.35, 3.939, 18.534], [5.399, 4.584, 12.543], [7.305, 7.855, 13.75], [3.853, 6.13, 12.875], [4.39, 8.464, 13.044]]}, "structure_after_r2SCAN": {"cell_angstrom": [10.5, 10.5, 29.0], "elements": "O Si O Si O O Si Si O Si O Si O O O O Si O O O O Si Si O O O Si O O O O O Si O O O O Si O O O O Si O O Si Si Si O O O Si O O Si O O O O O O Si Si O O O O O Si Si Si Si O Hf O O Hf O O O Hf Hf O O O Hf O Hf O Hf O O Hf O O O O Hf O O O O O Hf Hf O O Hf Hf O O Hf Hf O Hf O O Hf O O O O O O O O Hf O Hf O Hf O O O O O O Hf O O O Hf Hf Hf Lu O Lu O O Be O O O Lu Lu O O O Lu O Be Lu O", "tags": "0011100001111100010101111001100101010111011010111111001101100000000000111122222221121211112122221211111121212222222221211112222111221212111121111111111111111111111", "positions_angstrom": [[10.264, 2.8, 5.545], [2.263, 7.018, 7.089], [2.729, 9.468, 15.167], [5.739, 3.969, 14.128], [3.447, 6.733, 11.088], [3.798, 2.827, 8.334], [10.419, 5.594, 7.585], [8.931, 3.667, 6.054], [3.517, 6.931, 6.086], [3.848, 8.344, 14.742], [4.249, 1.068, 10.175], [4.131, 2.661, 9.904], [7.941, 4.068, 11.522], [3.935, 9.012, 9.877], [2.628, 7.058, 8.67], [5.298, 7.05, 7.91], [6.586, 6.3, 8.502], [4.678, 0.507, 13.262], [7.691, 7.498, 8.567], [9.239, 6.646, 10.764], [1.378, 5.684, 6.906], [0.307, 1.128, 12.403], [5.505, 9.735, 12.781], [9.066, 2.409, 9.961], [0.473, 0.37, 11.003], [4.754, 1.205, 6.393], [3.985, 2.627, 6.73], [6.805, 9.405, 13.726], [11.146, 0.161, 13.657], [5.816, 10.239, 8.364], [1.142, 0.468, 6.175], [7.438, 6.873, 12.673], [9.658, 3.0, 8.615], [11.295, 0.29, 17.342], [2.437, 2.69, 6.182], [2.099, 4.883, 12.867], [10.167, 6.987, 8.361], [9.028, 6.821, 12.372], [5.589, 3.279, 10.284], [5.955, 9.819, 11.201], [7.506, 3.908, 5.268], [1.488, 8.457, 10.659], [5.042, 10.172, 9.874], [3.308, 9.922, 7.485], [1.566, 4.554, 15.968], [5.055, 7.336, 6.323], [0.493, 9.579, 10.031], [9.088, 7.54, 9.423], [6.413, 5.701, 10.024], [5.092, 8.525, 15.776], [9.475, 9.052, 9.836], [6.424, 4.438, 11.055], [1.452, 8.335, 6.581], [1.031, 9.946, 8.582], [2.889, 7.804, 10.073], [2.934, 3.406, 10.752], [5.306, 8.948, 6.099], [0.215, 3.898, 11.321], [6.686, 2.705, 14.106], [5.923, 6.235, 5.457], [10.247, 4.506, 8.767], [1.723, 9.815, 7.16], [6.281, 4.722, 6.029], [6.855, 5.044, 7.518], [4.933, 3.802, 6.101], [8.547, 2.899, 7.436], [9.44, 5.187, 6.364], [0.447, 2.175, 8.03], [0.943, 2.064, 6.46], [4.836, 10.209, 7.058], [1.75, 3.699, 11.845], [9.256, 3.163, 11.385], [8.612, 0.056, 19.782], [1.676, 8.942, 17.178], [1.67, 6.275, 23.461], [1.665, 8.717, 23.523], [10.42, 2.329, 23.1], [3.416, 6.324, 21.502], [5.166, 6.274, 23.46], [3.417, 1.077, 21.518], [3.416, 7.57, 23.092], [9.904, 9.284, 14.583], [3.145, 6.878, 14.653], [10.416, 9.049, 21.709], [3.262, 10.356, 17.709], [6.919, 2.329, 23.1], [5.141, 10.232, 19.787], [6.84, 0.887, 19.335], [3.087, 7.631, 17.866], [3.504, 6.152, 19.257], [6.914, 6.328, 21.502], [8.456, 3.93, 16.092], [1.669, 4.912, 21.984], [3.417, 3.795, 21.703], [8.668, 8.717, 23.524], [1.668, 3.474, 23.519], [8.57, 7.742, 19.735], [10.417, 7.573, 23.093], [9.545, 6.025, 17.494], [6.975, 5.185, 17.892], [8.707, 5.122, 19.873], [5.177, 7.457, 19.486], [1.785, 0.064, 19.948], [10.218, 6.726, 19.352], [5.167, 10.164, 22.0], [10.407, 2.42, 18.907], [10.42, 6.325, 21.506], [3.217, 3.577, 16.303], [8.668, 10.165, 22.003], [6.919, 3.8, 21.705], [8.669, 1.032, 23.477], [3.418, 2.327, 23.101], [1.667, 10.164, 22.001], [10.421, 3.795, 21.701], [8.671, 4.911, 21.982], [1.671, 1.03, 23.477], [5.165, 8.715, 23.521], [10.494, 0.589, 19.248], [5.169, 1.029, 23.476], [7.484, 2.508, 18.28], [5.206, 5.015, 19.917], [5.228, 2.218, 19.574], [2.761, 2.366, 18.135], [6.918, 9.053, 21.713], [8.671, 3.474, 23.515], [6.918, 1.081, 21.518], [6.917, 7.571, 23.092], [8.598, 10.474, 15.522], [7.055, 9.136, 15.997], [2.372, 1.812, 15.806], [5.167, 4.911, 21.984], [3.416, 9.05, 21.71], [6.988, 7.681, 17.382], [10.418, 1.076, 21.52], [6.284, 5.287, 14.949], [8.666, 6.277, 23.455], [3.952, 4.853, 17.743], [3.507, 1.071, 19.418], [1.605, 5.641, 19.711], [1.595, 2.185, 12.57], [5.167, 3.472, 23.517], [7.843, 5.865, 16.184], [7.025, 6.62, 19.423], [5.619, 3.737, 18.344], [7.327, 2.096, 15.974], [9.924, 5.93, 13.354], [1.098, 6.008, 14.67], [0.565, 8.078, 15.612], [5.34, 2.803, 16.607], [2.163, 1.161, 17.18], [6.552, 10.488, 17.443], [11.04, 8.406, 18.636], [8.283, 7.77, 15.082], [4.872, 8.895, 18.041], [2.783, 0.87, 14.049], [9.43, 1.97, 12.491], [4.126, 3.726, 14.4], [9.312, 8.456, 12.859], [9.204, 3.907, 18.165], [5.629, 4.621, 12.484], [7.654, 8.11, 13.526], [3.97, 5.977, 12.847], [4.492, 8.411, 13.172]]}, "run_times": ["melt and quench of 2 cells with the learned potential PET-MAD, 64 runs (163 atoms): 2,660 to 5,688 s each on 4 vCPUs (AMD EPYC, Intel Xeon).", "r²SCAN relaxation, 128 runs (163 atoms): 134 to 571 s each on 16 vCPUs (AMD EPYC, Intel Xeon).", "HSE06 single point, 4 runs (163 atoms): 427 to 854 s each on 16 vCPUs (AMD EPYC, Intel Xeon)."]}